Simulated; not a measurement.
{"title": "CH₃* + H* → CH₄(g), at two neighbouring top atoms (In–CH₃ and Ga–H) on otherwise H-covered GaN(0001)", "sort": "recombinative desorption", "process": "epitaxy on GaN from the vapour, or its doping, pretreatment or contamination", "equation": "CH₃* + H* → CH₄(g)", "surface": "H-covered GaN(0001): the face that ends in Ga. Three top atoms in four bear H, except at the reacting site. The site is two neighbouring top atoms (In and Ga), of which the first bears CH₃ and the second H. In the equation, * marks a group on the surface.", "series": [{"series": "recombinative desorption, as the site's atoms change (reaction: CH₃* + H* → CH₄(g); crystal: GaN; face: (0001); cover of the other sites: H; site: two neighbouring top atoms)", "what_changes": "the site's atoms", "here": "at two neighbouring top atoms (In–CH₃ and Ga–H), with one top atom in four uncovered"}, {"series": "recombinative desorption, as the reaction changes (crystal: GaN; face: (0001); cover of the other sites: H; site: two neighbouring top atoms; site's atoms: In and Ga)", "what_changes": "the reaction", "here": "CH₃* + H* → CH₄(g), at two neighbouring top atoms (In–CH₃ and Ga–H), with one top atom in four uncovered"}], "method": {"slab": "The slab has 8 atomic layers, and was built at the bulk's r²SCAN+rVV10 lattice constants. Its lowest two layers are held, as is the underside's ending of H on three dangling bonds in four and BF₃ on the fourth. The top's reconstruction and cover were chosen, and weren't tested against others. For this record DFT relaxed all but the 45 held atoms of the slab's 129 (Ga₄₇InB₃CH₂₀N₄₈F₉), in a periodic cell of 11.01 by 11.01 Å at 120° (1.05 nm²) that is 27.5 Å high.", "dft": "Plane-wave PAW DFT in our DFT code, with a cutoff of 570 eV (around which the plane waves fade out), a 2×2 mesh of k-points shifted from Γ by 0.5 and 0.5 of a step, Gaussian smearing of 0.02 eV and a dipole correction. Each gas is one molecule in a box, at the same cutoff. Structures were converged on r²SCAN+rVV10's own forces, to 0.03 eV/Å unless a doubt says otherwise, by our optimiser, in which a learned potential only chooses the next point. Each energy is then a single point with a search for lower electronic states, magnetic ones included. The values in HSE06-D3(BJ), rev-vdW-DF2, RPBE and ωB97M-V are such single points on r²SCAN+rVV10's structures, and not those methods' own minima or saddles. RPBE has no dispersion term, so can put a state that dispersion binds, as it does a large adsorbed molecule, far too high.", "search": "Paths were searched with the potential PET-MAD (PET-MAD-S 1.6, learned from r²SCAN without spin), with D3(BJ) added. From 1 choice of reacting atoms it relaxed 102 poses with the bonds half made, tried to climb from 8 of them to saddles, and drove the bonds from 10 other starts, and found 15 paths, repeats included. One of the lowest paths was then tried in DFT. Each saddle has a negative curvature in DFT, and was followed down on both sides. A lower path, or another reaction altogether, may exist.", "zero_point_terms": "They are harmonic, from the vibrations of 12 atoms at and around the reacting bonds, with all the others held. Each is for r²SCAN+rVV10's own states, and needn't suit a method whose value is between others."}, "known_errors": ["This sort of step missed our check against measurements. Against 6 measured barriers to the desorption of H₂ from Si, Ge and diamond, and of HCl and HBr from Ge, with zero-point terms added and the lowest of our mechanisms for each, r²SCAN+rVV10 was off by 0.33 eV on average (15% of their mean size), and too high in 4. On the same structures the error was 0.34 eV (15%) in HSE06-D3(BJ), 0.43 eV (19%) in rev-vdW-DF2, 0.49 eV (21%) in RPBE. Of 8 differences over 0.3 eV between those cases, r²SCAN+rVV10 had the right sign in 8, and was off by 0.63 eV (39%) on average. Most of the references rest on desorption peaks with an assumed prefactor, and are uncertain by about 15%. The largest misses, on diamond, are each for one mechanism. ", "In 94 random steps of this kind, a second search with two to four times the tries found a path more than 0.1 eV lower, or one with no barrier, in 6, where barriers averaged 1.0 eV. Six slower ones hadn't ended, and neither search can find a mechanism that wasn't among its routes.", "On our structures, mostly of non-metals, VASP's single points repeated 133 of r²SCAN+rVV10's barriers to 0.008 eV on average (1% of their mean size), and 159 reaction energies to 0.012 eV (1%). A finer k-mesh moved such values by under 0.01 eV on average (under 1%), and by 0.17 eV at most.", "Energies are electronic ones, extrapolated to no smearing, with no zero-point, thermal or entropy terms and no spin–orbit coupling. They hold for this slab and coverage, and the slab's size wasn't varied for this case."], "reacting_bonds": {"site_and_mechanism": "the two groups join and leave", "bonds_to_form": ["C126–H125"], "bonds_to_break": ["In6–C126", "Ga3–H125"]}, "outcome": "One saddle was found on the path.", "values": [{"quantity": "barrier", "definition": "The energy of the saddle less that of the surface before the step.", "eV": {"r²SCAN+rVV10": 2.59, "HSE06-D3(BJ)": 2.7, "rev-vdW-DF2": 2.39, "RPBE": 2.45, "ωB97M-V": 2.94}, "agreement": "The slab's 4 methods with dispersion span 0.55 eV, or 21% of r²SCAN+rVV10's value.", "zero_point_term_to_add_eV": {"r²SCAN+rVV10": -0.07}}, {"quantity": "reverse barrier", "definition": "The energy of the saddle less that of the path's end.", "eV": {"r²SCAN+rVV10": 1.65, "HSE06-D3(BJ)": 1.71, "rev-vdW-DF2": 1.68, "RPBE": 1.72, "ωB97M-V": 1.9}, "agreement": "The slab's 4 methods with dispersion span 0.25 eV, or 15% of r²SCAN+rVV10's value.", "zero_point_term_to_add_eV": {"r²SCAN+rVV10": -0.14}}, {"quantity": "reaction energy", "definition": "The energy of the products apart less that of the surface before the step. It's negative where the step releases energy. The surface after is the lowest of 2 relaxed forms.", "eV": {"r²SCAN+rVV10": 1.26, "HSE06-D3(BJ)": 1.33, "rev-vdW-DF2": 0.93, "RPBE": 0.49, "ωB97M-V": 1.41}, "agreement": "The slab's 4 methods with dispersion agree on the sign, and span 0.48 eV, or 38% of r²SCAN+rVV10's value. RPBE, without dispersion, has the same sign as r²SCAN+rVV10.", "zero_point_term_to_add_eV": {"r²SCAN+rVV10": 0.03}}, {"quantity": "reaction energy before anything leaves", "definition": "The energy of the path's end less that of the surface before the step.", "eV": {"r²SCAN+rVV10": 0.94, "HSE06-D3(BJ)": 0.99, "rev-vdW-DF2": 0.72, "RPBE": 0.73, "ωB97M-V": 1.04}, "agreement": "The slab's 4 methods with dispersion agree on the sign, and span 0.32 eV, or 34% of r²SCAN+rVV10's value. RPBE, without dispersion, has the same sign as r²SCAN+rVV10.", "zero_point_term_to_add_eV": {"r²SCAN+rVV10": 0.07}}, {"quantity": "desorption energy of what leaves", "definition": "The energy of the products apart less that of the path's end. It includes the surface's relaxation afterwards, and no barrier to it was searched for.", "eV": {"r²SCAN+rVV10": 0.32, "HSE06-D3(BJ)": 0.34, "rev-vdW-DF2": 0.21, "RPBE": -0.24, "ωB97M-V": 0.37}, "agreement": "The slab's 4 methods with dispersion agree on the sign, and span 0.16 eV, or 50% of r²SCAN+rVV10's value. RPBE, without dispersion, has the opposite sign to r²SCAN+rVV10.", "zero_point_term_to_add_eV": {"r²SCAN+rVV10": -0.04}}], "rate_constants": {"about": "log₁₀ of rates in s⁻¹ over one saddle at one site, by harmonic transition-state theory. Each takes its method's energies, and r²SCAN+rVV10's quantum vibrations of the atoms that the zero-point terms cover, with those under 50 cm⁻¹ raised to that. The spread is that of the methods with dispersion. It isn't the whole error, since tunnelling, other paths, anharmonic motion and the other atoms' entropy are left out. None is given where a barrier is too low for the theory, or from a molecule that the method binds by under 3kT. They haven't been checked against measurements, and aren't rates of growth or etching.", "tables": [{"of": "From the surface before the step over the saddle.", "rates": [{"celsius": 700, "log10_per_second": {"r²SCAN+rVV10": -0.3, "HSE06-D3(BJ)": -0.9, "rev-vdW-DF2": 0.7, "RPBE": 0.4, "ωB97M-V": -2.1}, "spread_in_decades": 2.8}, {"celsius": 900, "log10_per_second": {"r²SCAN+rVV10": 1.9, "HSE06-D3(BJ)": 1.5, "rev-vdW-DF2": 2.8, "RPBE": 2.6, "ωB97M-V": 0.5}, "spread_in_decades": 2.3}, {"celsius": 1100, "log10_per_second": {"r²SCAN+rVV10": 3.5, "HSE06-D3(BJ)": 3.1, "rev-vdW-DF2": 4.3, "RPBE": 4.1, "ωB97M-V": 2.3}, "spread_in_decades": 2.0}]}, {"of": "Backwards from the path's end over the saddle. The molecule can desorb instead, so this doesn't rank gases by how readily they react.", "rates": [{"celsius": 700, "log10_per_second": {"r²SCAN+rVV10": 3.6, "HSE06-D3(BJ)": 3.3, "rev-vdW-DF2": null, "RPBE": null, "ωB97M-V": 2.3}}, {"celsius": 900, "log10_per_second": {"r²SCAN+rVV10": null, "HSE06-D3(BJ)": 4.7, "rev-vdW-DF2": null, "RPBE": null, "ωB97M-V": 3.9}}]}]}, "states": {"about": "All of these are r²SCAN+rVV10's, unless a key names another method. An atom's number is its place in the cell, and a bonded neighbour is any atom within about 1.3 times the sum of the covalent radii, which at a saddle can be a mere contact. Energies count from the surface before the step, with any arriving gas far away. An imaginary wavenumber is from DFT's curvature along a direction that the optimiser's model gave, so its size is a lower limit. Stiff vibrations are the harmonic ones above 1300 cm⁻¹, of the atoms around the reacting bonds alone. A slab's gap and edges are those of the whole thin slab at its k-points, surface states and underside included, so they aren't the material's own. Those points omit Γ, so they can overstate even the slab's gap, and serve only to compare states. Where a molecule has no bound empty level, its LUMO is a state of its box. The dipole is the whole cell's, and is positive where its positive end is on top.", "in_order": [{"state": "the surface before the step", "is": "a minimum", "energy_eV": 0.0, "lengths_Å": {"C126–H125": 3.38, "In6–C126": 2.15, "Ga3–H125": 1.55}, "stiff_vibrations_per_cm": [1443, 1451, 1971, 3050, 3136, 3157], "bonded_neighbours_Å": {"Ga3": "H125 1.55, N17 1.94, N15 1.97, N13 1.99", "In6": "C126 2.15, N17 2.17, N16 2.18, N20 2.19", "H125": "Ga3 1.55", "C126": "H129 1.09, H128 1.09, H127 1.09, In6 2.15"}, "bader_charges_e": {"Ga3": 1.49, "In6": 1.45, "H125": -0.38, "C126": -0.37}, "gap_eV": {"r²SCAN+rVV10": 3.17, "HSE06-D3(BJ)": 4.08}, "band_edges_from_the_vacuum_eV": {"r²SCAN+rVV10": {"highest_filled": -6.86, "lowest_empty": -3.68}, "HSE06-D3(BJ)": {"highest_filled": -7.4, "lowest_empty": -3.32}}, "dipole_e_Å": 0.77}, {"state": "the path's start", "is": "a minimum", "energy_eV": 0.0, "lengths_Å": {"C126–H125": 3.28, "In6–C126": 2.15, "Ga3–H125": 1.55}}, {"state": "the saddle", "is": "a saddle", "energy_eV": 2.59, "lengths_Å": {"C126–H125": 1.34, "In6–C126": 2.39, "Ga3–H125": 2.01}, "angles_deg": {"In6–C126–H125": 67, "Ga3–H125–C126": 173}, "imaginary_wavenumber_per_cm": 1078, "stiff_vibrations_per_cm": [1430, 1450, 1488, 2879, 3074, 3149], "bonded_neighbours_Å": {"Ga3": "N17 2.06, N15 2.07, N13 2.11", "In6": "N17 2.09, N16 2.12, N20 2.13, C126 2.39", "H125": "C126 1.34", "C126": "H129 1.09, H128 1.09, H127 1.11, H125 1.34, In6 2.39"}, "bader_charges_e": {"Ga3": 0.83, "In6": 1.58, "H125": 0.08, "C126": -0.37}, "gap_eV": {"r²SCAN+rVV10": 1.28, "HSE06-D3(BJ)": 1.84}, "dipole_e_Å": 0.97}, {"state": "the path's end", "is": "a minimum", "energy_eV": 0.94, "lengths_Å": {"C126–H125": 1.09, "In6–C126": 3.8, "Ga3–H125": 5.47}, "stiff_vibrations_per_cm": [1316, 1349, 1539, 1541, 2989, 3090, 3111, 3164], "bonded_neighbours_Å": {"Ga3": "N17 1.84, N13 1.89, N15 1.89", "In6": "N16 2.34, N17 2.37, N20 2.39", "H125": "C126 1.09", "C126": "H129 1.09, H128 1.09, H125 1.09, H127 1.09"}, "bader_charges_e": {"Ga3": 1.58, "In6": 0.67, "H125": -0.01, "C126": -0.05}, "gap_eV": {"r²SCAN+rVV10": 1.51, "HSE06-D3(BJ)": 2.05}, "dipole_e_Å": 0.84}, {"state": "the surface after the step", "is": "a minimum", "bonded_neighbours_Å": {"Ga3": "N17 1.84, N13 1.89, N15 1.90", "In6": "N16 2.36, N17 2.37, N20 2.38"}, "bader_charges_e": {"Ga3": 1.58, "In6": 0.67}, "gap_eV": {"r²SCAN+rVV10": 1.52, "HSE06-D3(BJ)": 2.05}, "band_edges_from_the_vacuum_eV": {"r²SCAN+rVV10": {"highest_filled": -5.41, "lowest_empty": -3.89}, "HSE06-D3(BJ)": {"highest_filled": -5.58, "lowest_empty": -3.53}}, "dipole_e_Å": 0.67}, {"state": "the leaving gas", "is": "a molecule of CH₄", "lengths_Å": {"C126–H125": 1.09}, "bonded_neighbours_Å": {"H125": "C126 1.09", "C126": "H127 1.09, H128 1.09, H129 1.09, H125 1.09"}, "bader_charges_e": {"H125": -0.01, "C126": 0.02}, "homo_lumo_gap_eV": {"r²SCAN+rVV10": 9.74, "HSE06-D3(BJ)": 10.18}}]}, "structures": {"about": "Positions in Å of the reacting groups and the atoms that hold them, with the vacuum along +z. The slab is periodic in its plane, so two bonded atoms may be printed a cell apart. The minima and saddles are r²SCAN+rVV10's.", "the path's start": "Ga3 0.89 1.60 16.51; In6 3.64 3.17 16.81; N13 1.81 0.00 15.76; N15 -0.93 1.56 15.76; N16 4.65 1.53 15.77; N17 1.74 3.18 15.77; N20 4.64 4.82 15.78; H125 0.90 1.56 18.06; C126 3.67 3.07 18.96; H127 4.50 3.67 19.34; H128 2.72 3.44 19.35; H129 3.81 2.04 19.26", "the saddle": "Ga3 0.91 1.61 16.77; In6 3.59 3.15 16.57; N13 1.81 -0.01 15.76; N15 -0.91 1.56 15.79; N16 4.66 1.50 15.77; N17 1.69 3.20 15.71; N20 4.65 4.84 15.79; H125 2.28 2.22 18.12; C126 3.29 2.66 18.88; H127 4.16 3.34 18.91; H128 2.59 3.10 19.59; H129 3.65 1.69 19.23", "the path's end": "Ga3 0.93 1.62 16.06; In6 3.63 3.09 17.17; N13 1.83 -0.02 15.76; N15 -0.94 1.56 15.77; N16 4.67 1.54 15.75; N17 1.75 3.23 15.74; N20 4.63 4.79 15.82; H125 2.74 6.19 18.47; C126 3.67 6.42 19.00; H127 4.41 6.95 18.40; H128 3.40 7.08 19.82; H129 4.10 5.49 19.36"}, "run_times": ["relaxations with the learned potential PET-MAD and D3(BJ) (129 atoms): 51 s on 8 vCPUs (AMD EPYC).", "search for the step's paths with the learned potential PET-MAD and D3(BJ) (129 atoms): 1,824 s on 16 vCPUs (AMD EPYC).", "r²SCAN+rVV10 relaxation in our DFT code, with the learned potential PET-MAD choosing the steps, 3 runs (124 to 129 atoms): 129 to 260 s each on 16 vCPUs (AMD EPYC).", "r²SCAN+rVV10 single point in our DFT code, with a search for lower electronic states, 7 runs (124 to 129 atoms): 185 to 582 s each on 16 vCPUs (AMD EPYC, Intel Xeon).", "r²SCAN+rVV10 search for saddles and their ends in our DFT code, with the learned potential PET-MAD choosing the steps (129 atoms): 3,865 s on 16 vCPUs (AMD EPYC).", "r²SCAN+rVV10 relaxation of a molecule in our DFT code, with the learned potential PET-MAD choosing the steps (5 atoms): 33 s on 8 vCPUs (Intel Xeon).", "r²SCAN+rVV10 single point of a molecule in our DFT code, with a search for lower electronic states (5 atoms): 39 s on 8 vCPUs (Intel Xeon).", "rev-vdW-DF2 single point of a molecule in our DFT code, with a search for lower electronic states (5 atoms): 21 s on 8 vCPUs (AMD EPYC).", "RPBE single point of a molecule in our DFT code, with a search for lower electronic states (5 atoms): 16 s on 8 vCPUs (Intel Xeon).", "HSE06-D3(BJ) single point of a molecule in our DFT code, with a search for lower electronic states (5 atoms): 21 s on 8 vCPUs (AMD EPYC).", "ωB97M-V single point of a molecule in our DFT code, with a search for lower electronic states (5 atoms): 76 s on 8 vCPUs (Intel Xeon).", "rev-vdW-DF2 single point in our DFT code, with a search for lower electronic states (129 atoms): 187 s on 16 vCPUs (AMD EPYC).", "RPBE single point in our DFT code, with a search for lower electronic states (129 atoms): 84 s on 16 vCPUs (AMD EPYC).", "HSE06-D3(BJ) single point in our DFT code, with a search for lower electronic states (129 atoms): 31 s on one H200.", "ωB97M-V single point in our DFT code, with a search for lower electronic states (129 atoms): 70 s on one H200.", "rev-vdW-DF2 single points on 3 structures in our DFT code, with a search for lower electronic states (129 atoms): 559 s on 16 vCPUs (AMD EPYC).", "RPBE single points on 3 structures in our DFT code, with a search for lower electronic states (129 atoms): 738 s on 16 vCPUs (Intel Xeon).", "HSE06-D3(BJ) single points on 3 structures in our DFT code, with a search for lower electronic states (129 atoms): 71 s on one H200.", "ωB97M-V single points on 3 structures in our DFT code, with a search for lower electronic states (129 atoms): 235 s on one H200.", "r²SCAN+rVV10 force constants by finite differences in our DFT code, 4 runs (124 to 129 atoms): 886 to 1,729 s each on 16 vCPUs (AMD EPYC, Intel Xeon).", "r²SCAN+rVV10 force constants by finite differences in our DFT code (5 atoms): 168 s on 8 vCPUs (Intel Xeon)."]}